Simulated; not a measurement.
{"material": "Ru on diamond(001)", "family": "contacts to diamond", "design": {"semiconductor": "diamond", "face": "(001)", "contact": "Ru", "termination": null}, "name": "Ru on diamond(001)", "semiconductor": "diamond", "semiconductor_face": "(001)", "contact": "Ru", "contact_structure": "hcp", "contact_space_group": "P6_3/mmc", "spin": "none, so any magnetic order is left out", "terminating_element": null, "segregated_element": null, "method": "Periodic cells of alternating semiconductor and contact, each with two interfaces and its own orientation of the contact, which takes the strain. The learned potential PET-MAD chose each cell's endings and arrangement. Our DFT code then relaxed all but the semiconductor's middle in r²SCAN (PAW, 480 eV). A barrier joins r²SCAN's Fermi level to the bulk's HSE06 band edges through the electrostatic potential in that middle, with spin–orbit coupling in the valence edge. It and the interface energy are means of the cell's two interfaces. The interface energy is against the bulk semiconductor and the strained contact, whose strain energy is the learned potential's, at the chemical potentials given, and against the pure element for any added atoms. A relaxation has settled once its forces are under 0.12 eV/Å and the next step promises under 0.03 eV, or once they are under 0.35 eV/Å and two steps have gained under 0.03 eV.", "check_against_measurements": {"summary": "This method failed its comparison with measurements on such contacts. Against published hole barriers of 38 contacts on bare or terminated diamond, it was 0.62 eV off (root mean square), and 0.31 eV too high on average. The difference between two contacts or terminations was 0.66 eV off, which ties with the 0.67 eV of predicting none. Compounds and interface energies are unchecked. That comparison came before terminated faces were made to keep their order, and a rerun of most of those cases was no better. The calculated gap is 5.30 eV, against a measured 5.47 (as quoted by Baumann and Nemanich, Journal of Applied Physics 83, 2072, 1998). So these values are this method's, and aren't known to be a real contact's.", "properties": {}}, "notes": ["every interface is clean and at 0 K; the search lets the outer 3 to 4 Å of each crystal mix, which for a reactive metal can take up most or all of the contact, as that may be only 11 Å thick", "the search is short and can miss the lowest arrangement, and the barriers have no image lowering or band bending", "the k-mesh is shifted to leave out the zone's centre, so states at a band's very edge aren't sampled; a negative barrier means that the Fermi level lies in the band, and its size is rough", "VASP supplied the band edges' small steps from the k-mesh to the true extrema, and the spin–orbit shift"], "electron_barrier_eV": 4.36, "hole_barrier_eV": 0.94, "hse06_band_gap_eV": 5.3, "interface_energy_J_per_m2": 4.17, "values_are": "means over the cells", "cells_without_a_result": 0, "barrier_standard_error_eV": 0.1, "barrier_standard_error_is": "from the 0.14 eV by which such a contact's cells usually scatter", "chemical_potentials_against_the_elements_eV": {"C": 0.0, "Ru": 0.0}, "cells": [{"contact_face": "(10-11)", "contact_strains_percent": [1.0, -4.5], "area_angstrom2": 38.0, "formula": "C118Ru42", "electron_barrier_eV": 4.34, "hole_barrier_eV": 0.95, "interface_energy_J_per_m2": 4.13, "k_mesh": [6, 4, 1], "largest_force_eV_per_angstrom": 0.317, "relaxation_settled": true, "thickest_mixed_layer_angstrom": 0.0, "contact_atoms": 42, "contact_atoms_over_3.6_angstrom_from_the_semiconductors": 30, "structure_from_the_learned_potential": {"lattice_angstrom": [[-5.035, 0.0, 0.0], [-2.518, -7.553, 0.0], [0.716, 1.353, 32.738]], "species": ["Ru", "Ru", "Ru", "Ru", "Ru", "Ru", "Ru", "Ru", "Ru", "Ru", "Ru", "Ru", "C", "C", "C", "C", "C", "C", "C", "C", "C", "C", "C", "C", "C", "C", "C", "C", "C", "C", "C", "C", "C", "C", "C", "C", "C", "C", "C", "C", "C", "C", "C", "C", "C", "C", "C", "C", "C", "C", "C", "C", "C", "C", "C", "C", "C", "C", "C", "C", "C", "C", "C", "C", "C", "C", "C", "C", "C", "C", "C", "C", "C", "C", "C", "C", "C", "C", "C", "C", "C", "C", "C", "C", "C", "C", "C", "C", "C", "C", "C", "C", "C", "C", "C", "C", "C", "C", "C", "C", "C", "C", "C", "C", "C", "C", "C", "C", "C", "C", "C", "C", "C", "C", "C", "C", "C", "C", "C", "C", "C", "C", "C", "C", "C", "C", "C", "C", "C", "C", "Ru", "Ru", "Ru", "Ru", "Ru", "Ru", "Ru", "Ru", "Ru", "Ru", "Ru", "Ru", "Ru", "Ru", "Ru", "Ru", "Ru", "Ru", "Ru", "Ru", "Ru", "Ru", "Ru", "Ru", "Ru", "Ru", "Ru", "Ru", "Ru", "Ru"], "cartesian_positions_angstrom": [[-3.054, -6.717, -11.074], [-3.92, -4.193, -11.038], [-4.742, -1.671, -10.973], [-1.403, -3.562, -10.823], [-5.601, -6.061, -10.651], [-2.259, -1.068, -10.64], [-2.531, -5.106, -9.024], [-3.898, -0.072, -8.753], [-3.763, -2.805, -8.697], [-1.199, -2.37, -8.635], [-3.911, -7.226, -8.62], [-5.277, -5.043, -7.907], [-2.502, -2.552, -7.095], [-2.53, -7.522, -7.08], [-4.989, -2.489, -7.064], [-2.596, -0.045, -7.063], [-2.303, -5.036, -7.059], [-5.071, -6.353, -6.247], [-5.03, -3.718, -6.245], [-2.543, -1.307, -6.235], [-5.033, -1.23, -6.234], [-2.489, -6.279, -6.233], [-2.472, -3.785, -6.228], [-3.786, -6.277, -5.379], [-3.774, -3.79, -5.36], [-1.26, -1.264, -5.34], [-3.781, -1.258, -5.322], [-6.286, -6.298, -5.328], [-6.263, -3.769, -5.324], [-3.779, -5.037, -4.466], [-1.26, -0.001, -4.463], [-3.776, -2.518, -4.449], [-3.774, -0.004, -4.443], [-6.289, -5.034, -4.437], [-1.26, -2.505, -4.442], [-5.036, -5.036, -3.561], [-5.036, -2.518, -3.561], [-2.518, -5.036, -3.561], [-2.518, -2.518, -3.561], [-2.518, 0.0, -3.561], [0.0, 0.0, -3.561], [-5.036, -3.777, -2.67], [-5.036, -1.259, -2.67], [-2.518, -3.777, -2.67], [-2.518, -1.259, -2.67], [-5.036, -6.294, -2.67], [-2.518, -6.294, -2.67], [-3.777, -6.294, -1.78], [-3.777, -3.777, -1.78], [-6.294, -6.294, -1.78], [-6.294, -3.777, -1.78], [-1.259, -1.259, -1.78], [-3.777, -1.259, -1.78], [-3.777, -5.036, -0.89], [-3.777, -2.518, -0.89], [-6.294, -5.036, -0.89], [-1.259, -2.518, -0.89], [-1.259, 0.0, -0.89], [-3.777, 0.0, -0.89], [-2.518, -7.553, 0.0], [-2.518, -5.036, 0.0], [-5.036, -7.553, 0.0], [-5.036, -5.036, 0.0], [-5.036, -2.518, 0.0], [-2.518, -2.518, 0.0], [-2.518, -6.294, 0.89], [-2.518, -3.777, 0.89], [-5.036, -6.294, 0.89], [-5.036, -3.777, 0.89], [-5.036, -1.259, 0.89], [-2.518, -1.259, 0.89], [-3.777, -1.259, 1.78], [-6.294, -6.294, 1.78], [-1.259, -1.259, 1.78], [-3.777, -6.294, 1.78], [-3.777, -3.777, 1.78], [-1.259, -3.777, 1.78], [-6.294, -7.553, 2.67], [-6.294, -5.036, 2.67], [-3.777, -7.553, 2.67], [-3.777, -5.036, 2.67], [-3.777, -2.518, 2.67], [-1.259, -2.518, 2.67], [-2.518, -2.518, 3.561], [-5.036, -7.553, 3.561], [-5.036, -2.518, 3.561], [-2.518, -7.553, 3.561], [-2.518, -5.036, 3.561], [-5.036, -5.036, 3.561], [-5.04, -6.298, 4.451], [-5.041, -3.772, 4.443], [-2.517, -1.259, 4.445], [-2.521, -3.78, 4.447], [-5.04, -1.259, 4.445], [-2.516, -6.292, 4.445], [-6.3, -6.295, 5.34], [-3.784, -3.767, 5.332], [-3.78, -1.262, 5.34], [-1.259, -1.256, 5.339], [-6.296, -3.775, 5.336], [-3.775, -6.294, 5.342], [-6.294, -5.037, 6.223], [-3.784, -5.026, 6.227], [-3.789, -2.52, 6.228], [-1.259, 0.001, 6.236], [-3.784, 0.002, 6.226], [-1.256, -2.517, 6.227], [-2.524, 0.006, 7.104], [-2.522, -5.046, 7.1], [-2.53, -2.518, 7.116], [-5.039, -5.029, 7.13], [-5.032, -0.007, 7.136], [-5.032, -2.514, 7.134], [-2.532, -1.248, 7.988], [-5.034, -6.294, 7.989], [-2.538, -3.788, 7.989], [-2.514, -6.294, 8.004], [-5.042, -3.754, 8.028], [-5.025, -1.274, 8.045], [-1.288, -1.269, 8.904], [-6.269, -6.263, 8.908], [-3.781, -6.335, 8.9], [-3.782, -3.834, 8.908], [-1.3, -3.772, 8.895], [-3.741, -1.198, 8.921], [-1.49, -2.524, 9.727], [-3.824, -5.07, 9.731], [-6.219, -7.512, 9.745], [-1.247, -0.03, 9.761], [-6.307, -5.01, 9.764], [-3.539, -2.518, 10.579], [-4.905, -0.338, 11.293], [-2.581, -5.193, 11.304], [-5.052, -4.757, 11.369], [-4.916, -7.48, 11.43], [-1.251, -2.453, 11.693], [-6.56, -6.492, 13.31], [-3.216, -1.499, 13.32], [-2.375, -3.999, 13.494], [-4.075, -5.886, 13.645], [-4.895, -3.366, 13.709], [-0.73, -0.845, 13.744], [-5.09, -7.492, 15.435], [-5.928, -4.973, 15.441], [-1.734, -2.46, 15.471], [-2.606, -6.835, 15.769], [-3.444, -4.336, 15.819], [-4.286, -1.798, 15.771], [-1.097, -0.904, 17.534], [-4.447, -5.958, 17.549], [-5.292, -3.425, 17.532], [-3.652, -0.246, 17.86], [-1.967, -5.3, 17.874], [-2.809, -2.779, 17.877], [-4.656, -1.868, 19.59], [-2.976, -6.923, 19.637], [-3.814, -4.407, 19.637], [-2.173, -1.231, 19.968], [-5.528, -6.265, 19.973], [-1.33, -3.744, 19.939]]}, "structure_relaxed_in_r2scan": {"lattice_angstrom": [[-5.035, 0.0, 0.0], [-2.518, -7.553, 0.0], [0.845, 1.457, 32.708]], "species": ["Ru", "Ru", "Ru", "Ru", "Ru", "Ru", "Ru", "Ru", "Ru", "Ru", "Ru", "Ru", "C", "C", "C", "C", "C", "C", "C", "C", "C", "C", "C", "C", "C", "C", "C", "C", "C", "C", "C", "C", "C", "C", "C", "C", "C", "C", "C", "C", "C", "C", "C", "C", "C", "C", "C", "C", "C", "C", "C", "C", "C", "C", "C", "C", "C", "C", "C", "C", "C", "C", "C", "C", "C", "C", "C", "C", "C", "C", "C", "C", "C", "C", "C", "C", "C", "C", "C", "C", "C", "C", "C", "C", "C", "C", "C", "C", "C", "C", "C", "C", "C", "C", "C", "C", "C", "C", "C", "C", "C", "C", "C", "C", "C", "C", "C", "C", "C", "C", "C", "C", "C", "C", "C", "C", "C", "C", "C", "C", "C", "C", "C", "C", "C", "C", "C", "C", "C", "C", "Ru", "Ru", "Ru", "Ru", "Ru", "Ru", "Ru", "Ru", "Ru", "Ru", "Ru", "Ru", "Ru", "Ru", "Ru", "Ru", "Ru", "Ru", "Ru", "Ru", "Ru", "Ru", "Ru", "Ru", "Ru", "Ru", "Ru", "Ru", "Ru", "Ru"], "cartesian_positions_angstrom": [[-3.063, -6.773, -11.056], [-3.981, -4.26, -11.014], [-4.76, -1.736, -10.979], [-1.474, -3.576, -10.773], [-5.636, -6.108, -10.672], [-2.284, -1.089, -10.666], [-2.556, -5.157, -9.023], [-4.066, -0.158, -8.894], [-3.741, -2.847, -8.696], [-1.176, -2.277, -8.643], [-4.027, -7.209, -8.599], [-5.257, -4.998, -7.926], [-2.489, -2.536, -7.099], [-2.542, -7.534, -7.09], [-4.988, -2.508, -7.06], [-2.613, -0.03, -7.044], [-2.28, -5.035, -7.065], [-5.081, -6.344, -6.243], [-5.025, -3.716, -6.228], [-2.552, -1.289, -6.242], [-5.037, -1.234, -6.242], [-2.497, -6.286, -6.245], [-2.473, -3.782, -6.244], [-3.787, -6.282, -5.372], [-3.759, -3.794, -5.362], [-1.268, -1.253, -5.343], [-3.786, -1.264, -5.321], [-6.297, -6.301, -5.322], [-6.274, -3.767, -5.327], [-3.782, -5.037, -4.465], [-1.262, 0.005, -4.461], [-3.78, -2.523, -4.45], [-3.775, -0.007, -4.437], [-6.288, -5.036, -4.45], [-1.257, -2.508, -4.447], [-5.036, -5.036, -3.561], [-5.036, -2.518, -3.561], [-2.518, -5.036, -3.561], [-2.518, -2.518, -3.561], [-2.518, 0.0, -3.561], [0.0, 0.0, -3.561], [-5.036, -3.777, -2.67], [-5.036, -1.259, -2.67], [-2.518, -3.777, -2.67], [-2.518, -1.259, -2.67], [-5.036, -6.294, -2.67], [-2.518, -6.294, -2.67], [-3.777, -6.294, -1.78], [-3.777, -3.777, -1.78], [-6.294, -6.294, -1.78], [-6.294, -3.777, -1.78], [-1.259, -1.259, -1.78], [-3.777, -1.259, -1.78], [-3.777, -5.036, -0.89], [-3.777, -2.518, -0.89], [-6.294, -5.036, -0.89], [-1.259, -2.518, -0.89], [-1.259, 0.0, -0.89], [-3.777, 0.0, -0.89], [-2.518, -7.553, 0.0], [-2.518, -5.036, 0.0], [-5.036, -7.553, 0.0], [-5.036, -5.036, 0.0], [-5.036, -2.518, 0.0], [-2.518, -2.518, 0.0], [-2.518, -6.294, 0.89], [-2.518, -3.777, 0.89], [-5.036, -6.294, 0.89], [-5.036, -3.777, 0.89], [-5.036, -1.259, 0.89], [-2.518, -1.259, 0.89], [-3.777, -1.259, 1.78], [-6.294, -6.294, 1.78], [-1.259, -1.259, 1.78], [-3.777, -6.294, 1.78], [-3.777, -3.777, 1.78], [-1.259, -3.777, 1.78], [-6.294, -7.553, 2.67], [-6.294, -5.036, 2.67], [-3.777, -7.553, 2.67], [-3.777, -5.036, 2.67], [-3.777, -2.518, 2.67], [-1.259, -2.518, 2.67], [-2.518, -2.518, 3.561], [-5.036, -7.553, 3.561], [-5.036, -2.518, 3.561], [-2.518, -7.553, 3.561], [-2.518, -5.036, 3.561], [-5.036, -5.036, 3.561], [-5.04, -6.295, 4.45], [-5.037, -3.776, 4.453], [-2.522, -1.259, 4.45], [-2.518, -3.774, 4.452], [-5.039, -1.258, 4.45], [-2.521, -6.294, 4.448], [-6.299, -6.3, 5.341], [-3.777, -3.78, 5.344], [-3.782, -1.267, 5.341], [-1.261, -1.264, 5.34], [-6.294, -3.776, 5.347], [-3.779, -6.297, 5.338], [-6.297, -5.04, 6.227], [-3.786, -5.04, 6.228], [-3.782, -2.522, 6.235], [-1.256, -0.005, 6.225], [-3.784, -0.008, 6.227], [-1.26, -2.516, 6.239], [-2.52, 0.003, 7.101], [-2.524, -5.043, 7.11], [-2.526, -2.53, 7.122], [-5.039, -5.032, 7.122], [-5.036, -0.005, 7.131], [-5.034, -2.522, 7.143], [-2.51, -1.259, 7.984], [-5.026, -6.293, 7.987], [-2.546, -3.793, 8.002], [-2.512, -6.298, 8.006], [-5.053, -3.765, 8.037], [-5.019, -1.271, 8.042], [-1.276, -1.27, 8.911], [-6.262, -6.269, 8.905], [-3.775, -6.324, 8.909], [-3.791, -3.842, 8.904], [-1.308, -3.778, 8.914], [-3.724, -1.207, 8.91], [-1.497, -2.521, 9.731], [-3.823, -5.052, 9.73], [-6.198, -7.523, 9.715], [-1.234, -0.024, 9.758], [-6.32, -5.024, 9.767], [-3.554, -2.555, 10.593], [-4.789, -0.347, 11.267], [-2.596, -5.279, 11.311], [-5.068, -4.708, 11.363], [-4.75, -7.401, 11.56], [-1.222, -2.402, 11.692], [-6.532, -6.471, 13.335], [-3.179, -1.452, 13.339], [-2.307, -3.982, 13.442], [-4.056, -5.823, 13.646], [-4.835, -3.3, 13.684], [-0.716, -0.786, 13.723], [-5.04, -7.443, 15.419], [-5.886, -4.919, 15.423], [-1.68, -2.404, 15.448], [-2.555, -6.787, 15.781], [-3.383, -4.282, 15.796], [-4.23, -1.756, 15.774], [-1.034, -0.857, 17.533], [-4.389, -5.9, 17.541], [-5.223, -3.377, 17.518], [-3.582, -0.202, 17.835], [-1.9, -5.244, 17.844], [-2.748, -2.724, 17.859], [-4.587, -1.819, 19.581], [-2.897, -6.868, 19.595], [-3.739, -4.346, 19.603], [-2.085, -1.183, 19.954], [-5.447, -6.212, 19.957], [-1.254, -3.697, 19.93]]}}, {"contact_face": "(10-11)", "contact_strains_percent": [0.6, -4.1], "area_angstrom2": 50.7, "formula": "C157Ru56", "electron_barrier_eV": 4.38, "hole_barrier_eV": 0.92, "interface_energy_J_per_m2": 4.2, "k_mesh": [6, 4, 1], "largest_force_eV_per_angstrom": 0.31, "relaxation_settled": true, "thickest_mixed_layer_angstrom": 0.0, "contact_atoms": 56, "contact_atoms_over_3.6_angstrom_from_the_semiconductors": 40, "structure_from_the_learned_potential": {"lattice_angstrom": [[-5.035, 0.0, 0.0], [-2.518, -10.071, 0.0], [2.203, 1.339, 32.701]], "species": ["Ru", "Ru", "Ru", "Ru", "Ru", "Ru", "Ru", "Ru", "Ru", "Ru", "Ru", "Ru", "Ru", "Ru", "Ru", "Ru", "C", "C", "C", "C", "C", "C", "C", "C", "C", "C", "C", "C", "C", "C", "C", "C", "C", "C", "C", "C", "C", "C", "C", "C", "C", "C", "C", "C", "C", "C", "C", "C", "C", "C", "C", "C", "C", "C", "C", "C", "C", "C", "C", "C", "C", "C", "C", "C", "C", "C", "C", "C", "C", "C", "C", "C", "C", "C", "C", "C", "C", "C", "C", "C", "C", "C", "C", "C", "C", "C", "C", "C", "C", "C", "C", "C", "C", "C", "C", "C", "C", "C", "C", "C", "C", "C", "C", "C", "C", "C", "C", "C", "C", "C", "C", "C", "C", "C", "C", "C", "C", "C", "C", "C", "C", "C", "C", "C", "C", "C", "C", "C", "C", "C", "C", "C", "C", "C", "C", "C", "C", "C", "C", "C", "C", "C", "C", "C", "C", "C", "C", "C", "C", "C", "C", "C", "C", "C", "C", "C", "C", "C", "C", "C", "C", "C", "C", "C", "C", "C", "C", "C", "C", "C", "C", "C", "C", "Ru", "Ru", "Ru", "Ru", "Ru", "Ru", "Ru", "Ru", "Ru", "Ru", "Ru", "Ru", "Ru", "Ru", "Ru", "Ru", "Ru", "Ru", "Ru", "Ru", "Ru", "Ru", "Ru", "Ru", "Ru", "Ru", "Ru", "Ru", "Ru", "Ru", "Ru", "Ru", "Ru", "Ru", "Ru", "Ru", "Ru", "Ru", "Ru", "Ru"], "cartesian_positions_angstrom": [[-4.252, -2.956, -12.826], [-4.9, -0.402, -12.76], [-3.628, -5.458, -12.712], [-3.035, -7.997, -12.712], [-5.515, -7.308, -12.56], [-4.861, -9.85, -12.467], [-6.128, -4.816, -12.413], [-1.716, -2.26, -12.394], [-3.715, -1.398, -10.798], [-6.471, -8.866, -10.773], [-2.617, -3.812, -10.514], [-2.555, -6.547, -10.483], [-5.04, -6.171, -10.391], [-5.151, -3.481, -10.391], [-4.054, -8.748, -9.669], [-1.488, -1.299, -9.632], [-6.318, -6.314, -8.853], [-3.796, -3.748, -8.845], [-3.761, -6.276, -8.836], [-6.102, -8.826, -8.834], [-1.332, -3.828, -8.835], [-3.55, -1.27, -8.831], [-3.782, -10.051, -8.059], [-3.732, -0.015, -8.017], [-3.783, -7.497, -8.002], [-6.275, -7.561, -8.008], [-3.786, -5.009, -8.013], [-1.293, -5.077, -7.991], [-1.298, -2.591, -8.009], [-3.76, -2.506, -7.992], [-2.517, -10.074, -7.179], [-5.054, -2.508, -7.136], [-2.52, -7.565, -7.135], [-5.003, -10.07, -7.11], [-5.041, -5.044, -7.104], [-5.033, -7.542, -7.099], [-2.538, -5.045, -7.099], [-2.512, -2.526, -7.088], [-5.046, -1.247, -6.254], [-5.045, -3.777, -6.227], [-2.509, -8.817, -6.25], [-2.533, -3.786, -6.207], [-2.522, -6.304, -6.228], [-2.506, -1.265, -6.224], [-5.032, -8.813, -6.222], [-5.036, -6.295, -6.207], [-3.791, -3.777, -5.331], [-1.249, -1.254, -5.334], [-3.78, -1.254, -5.358], [-1.261, -3.783, -5.338], [-6.295, -8.812, -5.351], [-6.3, -6.307, -5.34], [-3.775, -6.294, -5.334], [-3.767, -8.808, -5.343], [-3.788, -2.518, -4.45], [-3.785, -0.001, -4.461], [-6.295, -7.562, -4.451], [-3.765, -7.548, -4.443], [-1.261, -2.521, -4.443], [-3.775, -5.029, -4.443], [-1.255, -5.039, -4.446], [-1.251, 0.001, -4.442], [-5.036, -10.071, -3.561], [-5.036, -7.553, -3.561], [-5.036, -5.036, -3.561], [-2.518, -10.071, -3.561], [-2.518, -7.553, -3.561], [-2.518, -5.036, -3.561], [-2.518, -2.518, -3.561], [-5.036, -2.518, -3.561], [-5.036, -8.812, -2.67], [-5.036, -6.294, -2.67], [-5.036, -3.777, -2.67], [-2.518, -8.812, -2.67], [-2.518, -6.294, -2.67], [-2.518, -3.777, -2.67], [-2.518, -1.259, -2.67], [-5.036, -1.259, -2.67], [-1.259, -1.259, -1.78], [-3.777, -8.812, -1.78], [-3.777, -6.294, -1.78], [-3.777, -1.259, -1.78], [-6.294, -8.812, -1.78], [-6.294, -6.294, -1.78], [-1.259, -3.777, -1.78], [-3.777, -3.777, -1.78], [-3.777, -10.071, -0.89], [-3.777, -7.553, -0.89], [-3.777, -5.036, -0.89], [-3.777, 0.0, -0.89], [-6.294, -7.553, -0.89], [-6.294, -5.036, -0.89], [-1.259, -2.518, -0.89], [-3.777, -2.518, -0.89], [-5.036, -2.518, 0.0], [-2.518, -10.071, 0.0], [-2.518, -7.553, 0.0], [-2.518, -2.518, 0.0], [-5.036, -10.071, 0.0], [-5.036, -7.553, 0.0], [-5.036, -5.036, 0.0], [-2.518, -5.036, 0.0], [-5.036, -1.259, 0.89], [-2.518, -8.812, 0.89], [-2.518, -6.294, 0.89], [-2.518, -1.259, 0.89], [-5.036, -8.812, 0.89], [-5.036, -6.294, 0.89], [-5.036, -3.777, 0.89], [-2.518, -3.777, 0.89], [-3.777, -3.777, 1.78], [-3.777, -1.259, 1.78], [-6.294, -8.812, 1.78], [-1.259, -3.777, 1.78], [-1.259, -1.259, 1.78], [-3.777, -8.812, 1.78], [-3.777, -6.294, 1.78], [-6.294, -6.294, 1.78], [-3.777, -2.518, 2.67], [-6.294, -10.071, 2.67], [-6.294, -7.553, 2.67], [-1.259, -2.518, 2.67], [-3.777, -10.071, 2.67], [-3.777, -7.553, 2.67], [-3.777, -5.036, 2.67], [-1.259, -5.036, 2.67], [-2.518, -5.036, 3.561], [-2.518, -2.518, 3.561], [-5.036, -10.071, 3.561], [-5.036, -5.036, 3.561], [-5.036, -2.518, 3.561], [-2.518, -10.071, 3.561], [-2.518, -7.553, 3.561], [-5.036, -7.553, 3.561], [-2.517, -6.293, 4.443], [-5.039, -3.777, 4.446], [-2.515, -1.259, 4.45], [-5.038, -6.298, 4.441], [-2.518, -8.813, 4.447], [-5.044, -8.809, 4.451], [-2.526, -3.776, 4.45], [-5.031, -1.257, 4.466], [-3.778, -6.294, 5.33], [-3.777, -8.812, 5.327], [-1.266, -1.264, 5.34], [-1.267, -3.786, 5.331], [-3.786, -3.77, 5.351], [-6.292, -6.299, 5.34], [-3.756, -1.256, 5.363], [-6.3, -8.816, 5.355], [-3.773, -10.068, 6.208], [-3.779, -7.553, 6.212], [-1.268, -2.533, 6.217], [-3.796, -5.04, 6.218], [-1.27, -5.043, 6.229], [-3.776, -2.498, 6.262], [-6.301, -7.547, 6.24], [-3.76, -0.009, 6.265], [-5.06, -2.509, 7.129], [-0.015, -0.002, 7.125], [-2.555, -5.064, 7.13], [-2.501, -2.575, 7.131], [-5.016, -7.522, 7.139], [-5.045, -5.026, 7.141], [-4.986, -10.015, 7.134], [-2.541, -7.564, 7.14], [-5.26, -1.253, 7.945], [-2.521, -3.807, 7.959], [-4.947, -8.78, 7.966], [-5.018, -3.752, 7.979], [-2.499, -8.834, 7.982], [-2.616, -6.303, 7.988], [-5.065, -6.279, 8.003], [-2.251, -1.256, 8.779], [-6.133, -9.187, 9.518], [-1.21, -3.92, 9.519], [-3.712, -3.409, 9.553], [-6.479, -6.565, 9.558], [-3.615, -8.754, 9.672], [-3.973, -6.065, 9.735], [-5.055, -1.206, 9.932], [-2.035, -0.261, 11.543], [-5.197, -7.788, 11.558], [-5.798, -5.289, 11.665], [-1.406, -2.737, 11.717], [-3.264, -4.588, 11.894], [-2.672, -7.125, 11.904], [-7.073, -9.646, 11.963], [-3.882, -2.09, 12.012], [-5.016, -3.727, 13.694], [-0.632, -1.213, 13.709], [-4.4, -6.242, 13.675], [-3.786, -8.77, 13.68], [-2.482, -3.06, 14.07], [-3.135, -0.532, 14.0], [-1.88, -5.577, 14.001], [-6.278, -8.084, 14.004], [-3.617, -4.712, 15.791], [-4.245, -2.176, 15.783], [-2.992, -7.225, 15.767], [-7.4, -9.732, 15.769], [-1.085, -4.02, 16.101], [-1.714, -1.507, 16.112], [-5.494, -6.543, 16.083], [-4.872, -9.066, 16.094], [-2.209, -5.67, 17.832], [-2.84, -3.168, 17.858], [-6.627, -8.184, 17.822], [-3.464, -0.637, 17.866], [-4.727, -5.009, 18.199], [-5.332, -2.482, 18.184], [-4.103, -7.524, 18.184], [-3.443, -10.019, 18.188]]}, "structure_relaxed_in_r2scan": {"lattice_angstrom": [[-5.035, 0.0, 0.0], [-2.518, -10.071, 0.0], [2.187, 1.351, 32.687]], "species": ["Ru", "Ru", "Ru", "Ru", "Ru", "Ru", "Ru", "Ru", "Ru", "Ru", "Ru", "Ru", "Ru", "Ru", "Ru", "Ru", "C", "C", "C", "C", "C", "C", "C", "C", "C", "C", "C", "C", "C", "C", "C", "C", "C", "C", "C", "C", "C", "C", "C", "C", "C", "C", "C", "C", "C", "C", "C", "C", "C", "C", "C", "C", "C", "C", "C", "C", "C", "C", "C", "C", "C", "C", "C", "C", "C", "C", "C", "C", "C", "C", "C", "C", "C", "C", "C", "C", "C", "C", "C", "C", "C", "C", "C", "C", "C", "C", "C", "C", "C", "C", "C", "C", "C", "C", "C", "C", "C", "C", "C", "C", "C", "C", "C", "C", "C", "C", "C", "C", "C", "C", "C", "C", "C", "C", "C", "C", "C", "C", "C", "C", "C", "C", "C", "C", "C", "C", "C", "C", "C", "C", "C", "C", "C", "C", "C", "C", "C", "C", "C", "C", "C", "C", "C", "C", "C", "C", "C", "C", "C", "C", "C", "C", "C", "C", "C", "C", "C", "C", "C", "C", "C", "C", "C", "C", "C", "C", "C", "C", "C", "C", "C", "C", "C", "Ru", "Ru", "Ru", "Ru", "Ru", "Ru", "Ru", "Ru", "Ru", "Ru", "Ru", "Ru", "Ru", "Ru", "Ru", "Ru", "Ru", "Ru", "Ru", "Ru", "Ru", "Ru", "Ru", "Ru", "Ru", "Ru", "Ru", "Ru", "Ru", "Ru", "Ru", "Ru", "Ru", "Ru", "Ru", "Ru", "Ru", "Ru", "Ru", "Ru"], "cartesian_positions_angstrom": [[-4.219, -2.953, -12.838], [-4.886, -0.405, -12.762], [-3.592, -5.466, -12.715], [-3.037, -8.006, -12.726], [-5.536, -7.311, -12.48], [-4.851, -9.845, -12.478], [-6.099, -4.796, -12.45], [-1.709, -2.268, -12.409], [-3.695, -1.405, -10.828], [-6.512, -8.917, -10.775], [-2.637, -3.836, -10.561], [-2.537, -6.548, -10.536], [-5.021, -6.074, -10.384], [-5.176, -3.453, -10.394], [-4.058, -8.739, -9.704], [-1.492, -1.272, -9.647], [-6.304, -6.308, -8.861], [-3.803, -3.757, -8.862], [-3.742, -6.288, -8.839], [-6.082, -8.819, -8.85], [-1.335, -3.802, -8.834], [-3.558, -1.266, -8.842], [-3.796, -10.047, -8.061], [-3.726, -0.002, -8.031], [-3.788, -7.492, -8.004], [-6.272, -7.562, -8.024], [-3.785, -5.006, -8.018], [-1.292, -5.059, -8.011], [-1.296, -2.582, -8.004], [-3.759, -2.514, -8.012], [-2.519, -10.07, -7.188], [-5.049, -2.507, -7.144], [-2.517, -7.578, -7.14], [-5.002, -10.066, -7.118], [-5.048, -5.032, -7.113], [-5.024, -7.54, -7.105], [-2.534, -5.031, -7.096], [-2.515, -2.522, -7.095], [-5.044, -1.255, -6.256], [-5.04, -3.769, -6.235], [-2.517, -8.822, -6.254], [-2.52, -3.776, -6.21], [-2.524, -6.299, -6.235], [-2.508, -1.257, -6.221], [-5.024, -8.808, -6.227], [-5.039, -6.286, -6.224], [-3.781, -3.778, -5.338], [-1.255, -1.256, -5.342], [-3.779, -1.255, -5.353], [-1.26, -3.777, -5.335], [-6.293, -8.811, -5.352], [-6.298, -6.294, -5.341], [-3.778, -6.294, -5.341], [-3.77, -8.808, -5.345], [-3.78, -2.514, -4.455], [-3.78, 0.003, -4.461], [-6.302, -7.554, -4.452], [-3.772, -7.548, -4.448], [-1.253, -2.519, -4.448], [-3.777, -5.037, -4.449], [-1.261, -5.039, -4.448], [-1.255, 0.005, -4.451], [-5.036, -10.071, -3.561], [-5.036, -7.553, -3.561], [-5.036, -5.036, -3.561], [-2.518, -10.071, -3.561], [-2.518, -7.553, -3.561], [-2.518, -5.036, -3.561], [-2.518, -2.518, -3.561], [-5.036, -2.518, -3.561], [-5.036, -8.812, -2.67], [-5.036, -6.294, -2.67], [-5.036, -3.777, -2.67], [-2.518, -8.812, -2.67], [-2.518, -6.294, -2.67], [-2.518, -3.777, -2.67], [-2.518, -1.259, -2.67], [-5.036, -1.259, -2.67], [-1.259, -1.259, -1.78], [-3.777, -8.812, -1.78], [-3.777, -6.294, -1.78], [-3.777, -1.259, -1.78], [-6.294, -8.812, -1.78], [-6.294, -6.294, -1.78], [-1.259, -3.777, -1.78], [-3.777, -3.777, -1.78], [-3.777, -10.071, -0.89], [-3.777, -7.553, -0.89], [-3.777, -5.036, -0.89], [-3.777, 0.0, -0.89], [-6.294, -7.553, -0.89], [-6.294, -5.036, -0.89], [-1.259, -2.518, -0.89], [-3.777, -2.518, -0.89], [-5.036, -2.518, 0.0], [-2.518, -10.071, 0.0], [-2.518, -7.553, 0.0], [-2.518, -2.518, 0.0], [-5.036, -10.071, 0.0], [-5.036, -7.553, 0.0], [-5.036, -5.036, 0.0], [-2.518, -5.036, 0.0], [-5.036, -1.259, 0.89], [-2.518, -8.812, 0.89], [-2.518, -6.294, 0.89], [-2.518, -1.259, 0.89], [-5.036, -8.812, 0.89], [-5.036, -6.294, 0.89], [-5.036, -3.777, 0.89], [-2.518, -3.777, 0.89], [-3.777, -3.777, 1.78], [-3.777, -1.259, 1.78], [-6.294, -8.812, 1.78], [-1.259, -3.777, 1.78], [-1.259, -1.259, 1.78], [-3.777, -8.812, 1.78], [-3.777, -6.294, 1.78], [-6.294, -6.294, 1.78], [-3.777, -2.518, 2.67], [-6.294, -10.071, 2.67], [-6.294, -7.553, 2.67], [-1.259, -2.518, 2.67], [-3.777, -10.071, 2.67], [-3.777, -7.553, 2.67], [-3.777, -5.036, 2.67], [-1.259, -5.036, 2.67], [-2.518, -5.036, 3.561], [-2.518, -2.518, 3.561], [-5.036, -10.071, 3.561], [-5.036, -5.036, 3.561], [-5.036, -2.518, 3.561], [-2.518, -10.071, 3.561], [-2.518, -7.553, 3.561], [-5.036, -7.553, 3.561], [-2.516, -6.293, 4.446], [-5.037, -3.776, 4.452], [-2.517, -1.259, 4.456], [-5.036, -6.296, 4.445], [-2.516, -8.812, 4.451], [-5.039, -8.81, 4.446], [-2.522, -3.778, 4.448], [-5.031, -1.258, 4.457], [-3.776, -6.294, 5.329], [-3.782, -8.808, 5.325], [-1.256, -1.262, 5.339], [-1.267, -3.783, 5.336], [-3.78, -3.774, 5.344], [-6.293, -6.295, 5.342], [-3.767, -1.256, 5.359], [-6.291, -8.811, 5.352], [-3.778, -10.066, 6.207], [-3.778, -7.552, 6.204], [-1.267, -2.529, 6.216], [-3.785, -5.039, 6.212], [-1.267, -5.043, 6.227], [-3.77, -2.503, 6.255], [-6.291, -7.547, 6.231], [-3.765, -0.005, 6.258], [-5.051, -2.51, 7.126], [-0.019, 0.002, 7.126], [-2.548, -5.064, 7.128], [-2.495, -2.586, 7.128], [-5.016, -7.524, 7.136], [-5.038, -5.029, 7.135], [-4.993, -10.003, 7.125], [-2.534, -7.562, 7.129], [-5.256, -1.253, 7.947], [-2.496, -3.808, 7.958], [-4.945, -8.779, 7.951], [-5.003, -3.754, 7.975], [-2.499, -8.822, 7.98], [-2.6, -6.3, 7.966], [-5.045, -6.285, 7.995], [-2.245, -1.257, 8.788], [-6.096, -9.191, 9.499], [-1.163, -3.985, 9.523], [-3.677, -3.386, 9.556], [-6.544, -6.589, 9.562], [-3.556, -8.708, 9.74], [-4.058, -6.057, 9.797], [-5.023, -1.182, 9.931], [-2.034, -0.243, 11.56], [-5.223, -7.779, 11.564], [-5.848, -5.308, 11.684], [-1.41, -2.748, 11.655], [-3.296, -4.568, 11.887], [-2.721, -7.127, 11.888], [-7.075, -9.638, 11.962], [-3.863, -2.061, 11.988], [-5.021, -3.716, 13.667], [-0.633, -1.204, 13.693], [-4.416, -6.23, 13.684], [-3.786, -8.765, 13.658], [-2.479, -3.047, 14.048], [-3.127, -0.524, 14.002], [-1.892, -5.566, 14.011], [-6.289, -8.077, 14.008], [-3.623, -4.696, 15.784], [-4.251, -2.17, 15.769], [-2.994, -7.212, 15.755], [-7.405, -9.729, 15.756], [-1.104, -4.021, 16.091], [-1.724, -1.498, 16.093], [-5.505, -6.534, 16.082], [-4.885, -9.054, 16.087], [-2.231, -5.667, 17.842], [-2.846, -3.159, 17.83], [-6.638, -8.18, 17.805], [-3.474, -0.632, 17.845], [-4.721, -5.004, 18.196], [-5.338, -2.471, 18.176], [-4.107, -7.516, 18.17], [-3.45, -10.011, 18.17]]}}], "run_times": ["structure search with the learned potential PET-MAD, 3 runs (160 to 214 atoms): 707 to 1,905 s each on 16 vCPUs (AMD EPYC).", "r²SCAN relaxation in our DFT code, 2 runs (160 to 213 atoms): 1,129 to 1,287 s each on 16 vCPUs (AMD EPYC).", "r²SCAN single point in our DFT code (160 atoms): 478 s on 16 vCPUs (AMD EPYC).", "r²SCAN single point in our DFT code (213 atoms): 259 s on 16 vCPUs (Intel Xeon)."]}